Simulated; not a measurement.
{"formula": "RbBaYCl6", "space_group": "P-31c", "property": "electric field gradients and quadrupole couplings", "method": {"name": "r²SCAN+rVV10", "program": "dft", "known_error": "In our tests on 74 crystals, 83 quadrupole couplings of various elements lay typically 10% from the measured ones, and within 25% four times in five, though small ones can be far off."}, "notes": ["The gradients are for atoms at rest. Vzz is the tensor's principal value of largest size. A coupling is the size of eQVzz/h, for the isotope's tabulated quadrupole moment Q (Stone, IAEA, INDC(NDS)-0833, 2021).", "The remaining notes are on the crystal's structure and ground state.", "The gap of a halide in r²SCAN+rVV10 is typically 25 to 35% too narrow, by our tests."], "values": {"sites": {"Rb": {"Vzz_1e21_V_per_m2": 2.04, "asymmetry": 0.0, "isotope": "87Rb", "quadrupole_coupling_size_MHz": 6.59, "highest_NQR_line_MHz": 3.29}, "Ba": {"Vzz_1e21_V_per_m2": 6.83, "asymmetry": 0.0, "isotope": "137Ba", "quadrupole_coupling_size_MHz": 39.0, "highest_NQR_line_MHz": 19.5}, "Y": {"Vzz_1e21_V_per_m2": 1.04, "asymmetry": 0.0}, "Cl": {"Vzz_1e21_V_per_m2": 3.18, "asymmetry": 0.79, "Vzz_axis": "towards a neighbouring Y", "isotope": "35Cl", "quadrupole_coupling_size_MHz": 6.28, "highest_NQR_line_MHz": 3.46}}}, "structure": {"cell": {"a": 7.643, "c": 12.353}, "sites": [["Rb", "2b", 0, 0, 0], ["Ba", "2c", "1/3", "2/3", 0.25], ["Y", "2d", "2/3", "1/3", 0.25], ["Cl", "12i", 0.0415, 0.3883, 0.6293]], "relaxed_in": "r²SCAN+rVV10", "starting_structure": "a calculated one from the Alexandria database"}, "ground_state": {"method": "r²SCAN+rVV10", "program": "dft", "energy_above_hull_meV_per_atom": 82, "magnetic_order": "none"}, "notes_on_the_results": {"notes": ["By Löwdin's projections, Cl's p orbital along the axis of Vzz holds 1.81 electrons, and the two across it 1.87 each on average. These counts move charge from anions to cations, so they compare only between sites with like neighbours, and to about 0.03 electron. In our tests an imbalance of under 0.2 electron followed the gradient poorly."]}, "run_times": {"this_property": ["r²SCAN+rVV10 single point with electric field gradients (18 atoms, 75 k-points): 18 s on 16 vCPUs (Intel Xeon).", "r²SCAN+rVV10 single point (18 atoms, 75 k-points): 15 s on 16 vCPUs (Intel Xeon).", "Together these used 8.8 vCPU-minutes."]}}